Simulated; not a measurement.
{"formula": "C12H14N2O6P2Zn", "space_group": "P-1", "property": "relaxed structure and formation energy", "method": {"name": "r²SCAN+rVV10", "program": "dft", "known_error": "On molecular and organic crystals with hydrogen in our tests, none with a Hubbard U, it put 14 formation energies 0.1 eV per atom below their measured enthalpies, and made volumes 5% too small, on average. Its competing phases and elements may have used any of our builds. Put on one zero, their energies agreed within 0.13 meV per atom in nine of ten, but about one magnetic run in fifty ended in another state."}, "notes": ["The hull is built from a list of measured and predicted phases of these elements, in the same method. Most of those were relaxed by a learned potential and then loosely by DFT, which in a few left the potential's cell as it was.", "The formation energy leaves out zero-point energy, which matters with so much hydrogen.", "An organic compound can lie far above the hull and still keep, since its bonds change only over high barriers.", "The groups are judged by their atoms' distances, and leave out bonds to metals.", "A label such as N1 counts that element's sites, in the structure's order.", "The formation energy is relative to N₂ molecules, H₂ molecules, hcp Zn, graphite, black P (measured enthalpies usually start from red P or else from white P, which lies higher) and O₂ molecules.", "Our list of phases has no other structure of this formula, so none was compared.", "The gap in r²SCAN+rVV10 is typically 20 to 30% too narrow, by our tests."], "values": {"formation_energy_eV_per_atom": -0.582, "energy_above_hull_meV_per_atom": 140, "cohesive_energy_eV_per_atom": 4.92, "band_gap_eV": 3.13, "gap_is_direct": false, "least_direct_gap_eV": 3.14, "density_g_per_cm3": 1.96, "volume_Å3_per_atom": 9.36, "magnetic_order": "none", "covalent_groups_of_non_metals_per_formula_unit": {"C10H8N2": 1, "C2H6O6P2": 1}, "dimensions_of_bonding": 2, "is_polar": false, "nearest_neighbours_Å": {"H–O": 1.0, "H–C": 1.08, "N–C": 1.33, "P–O": 1.5, "Zn–O": 1.97}, "neighbours": {"N1 and N2": "2 C at 1.33 to 1.35 Å (119 to 120° apart) and 1 Zn at 2.12 to 2.15 Å", "H1 and H4": "1 O at 1.00 Å, facing 1 O at 1.61 to 1.62 Å (O–H···O 167 to 177°)", "H2, H3, H5, H6, H7, H8, H9, H10, H11, H12, H13 and H14": "1 C at 1.08 to 1.10 Å", "Zn": "3 O (1 at 1.97, 1 at 1.98 and 1 at 2.00 Å) and 2 N at 2.12 and 2.15 Å", "C1, C5, C6, C7, C9 and C11": "1 H at 1.08 Å and 2 C at 1.39 Å (C–C–C 118 to 119°)", "C2 and C8": "1 N at 1.34 to 1.35 Å and 2 C at 1.39 to 1.48 Å", "C3 and C12": "2 H at 1.09 to 1.10 Å (107° apart), 1 C at 1.53 Å and 1 P at 1.79 to 1.80 Å (C–C–P 111 to 113°)", "C4 and C10": "1 H at 1.08 Å, 1 N at 1.33 Å and 1 C at 1.39 Å (N–C–C 122°)", "P1 and P2": "3 O at 1.50 to 1.59 Å and 1 C at 1.79 to 1.80 Å", "O1 and O5": "1 H at 1.00 Å and 1 P at 1.58 to 1.59 Å", "O2, O4 and O6": "1 P at 1.50 to 1.52 Å and 1 Zn at 1.97 to 2.00 Å (P–O–Zn 132 to 157°)", "O3": "1 P at 1.52 Å"}, "lowest_mixture_of_other_formulas": [{"formula": "C", "share_of_atoms": 0.276}, {"formula": "NH4ZnPO4", "space_group": "P6_3", "share_of_atoms": 0.255, "formation_energy_eV_per_atom": -1.46}, {"formula": "CH4", "space_group": "I-43m", "share_of_atoms": 0.241, "formation_energy_eV_per_atom": -0.258, "structure_is_from": "the Materials Project"}, {"formula": "(NH4)4P4O12", "space_group": "Cmce", "share_of_atoms": 0.208, "formation_energy_eV_per_atom": -1.334, "structure_is_from": "the Materials Project"}, {"formula": "ZnP2N4", "space_group": "R-3", "share_of_atoms": 0.013, "formation_energy_eV_per_atom": -0.626, "structure_is_by_analogy": true}, {"formula": "ZnP2", "space_group": "P4_32_12", "share_of_atoms": 0.006, "formation_energy_eV_per_atom": -0.312, "structure_is_from": "the Materials Project"}], "energy_above_that_mixture_meV_per_atom": 140}, "structure": {"cell": {"a": 5.486, "b": 10.639, "c": 12.299, "alpha": 97.1, "beta": 90.41, "gamma": 103.28}, "sites": [["N", "2i", 0.0223, 0.016, 0.328], ["N", "2i", 0.4047, 0.076, 0.202], ["H", "2i", -0.0185, 0.395, 0.9324], ["H", "2i", 0.0845, 0.7078, 0.2674], ["H", "2i", 0.0974, 0.9264, 0.9523], ["H", "2i", 0.1038, 0.5323, 0.761], ["H", "2i", 0.1594, 0.5962, 0.4298], ["H", "2i", 0.2399, 0.9199, 0.5775], ["H", "2i", 0.2536, 0.4642, 0.4761], ["H", "2i", 0.2302, 0.166, 0.9338], ["H", "2i", 0.2755, 0.3313, 0.6111], ["H", "2i", 0.3483, 0.7794, 0.8638], ["H", "2i", 0.3985, 0.7568, 0.1744], ["H", "2i", 0.3892, 0.4998, 0.8841], ["H", "2i", 0.4427, 0.1437, 0.5294], ["H", "2i", 0.4289, 0.6303, 0.9901], ["Zn", "2i", 0.1992, 0.2034, 0.2892], ["C", "2i", 0.0111, 0.7885, 0.3045], ["C", "2i", 0.1157, 0.9154, 0.2842], ["C", "2i", 0.1378, 0.5345, 0.4958], ["C", "2i", 0.1747, 0.0059, 0.6083], ["C", "2i", 0.1918, 0.2335, 0.6279], ["C", "2i", 0.2591, 0.9661, 0.907], ["C", "2i", 0.2869, 0.1291, 0.5836], ["C", "2i", 0.3325, 0.9494, 0.214], ["C", "2i", 0.3337, 0.0976, 0.8962], ["C", "2i", 0.3971, 0.8827, 0.8569], ["C", "2i", 0.4589, 0.8589, 0.1647], ["C", "2i", 0.4968, 0.4532, 0.0425], ["P", "2i", 0.187, 0.3921, 0.0877], ["P", "2i", 0.2565, 0.6387, 0.6203], ["O", "2i", 0.0201, 0.3306, 0.9793], ["O", "2i", 0.0893, 0.7317, 0.6462], ["O", "2i", 0.0926, 0.5062, 0.1452], ["O", "2i", 0.1857, 0.2808, 0.1516], ["O", "2i", 0.2494, 0.5452, 0.7114], ["O", "2i", 0.47, 0.299, 0.3948]], "relaxed_in": "r²SCAN+rVV10", "before_relaxation": {"source": "a measured one from the Crystallography Open Database", "space_group": "P-1", "cell": {"a": 5.534, "b": 10.689, "c": 12.635, "alpha": 95.97, "beta": 90.24, "gamma": 103.33}, "sites": [["N", "2i", 0.0286, 0.0216, 0.3276], ["N", "2i", 0.409, 0.0797, 0.2037], ["H", "2i", 0.002, 0.381, 0.9471], ["H", "2i", 0.0701, 0.7268, 0.2746], ["H", "2i", 0.128, 0.9359, 0.9453], ["H", "2i", 0.13, 0.531, 0.745], ["H", "2i", 0.1592, 0.5904, 0.4414], ["H", "2i", 0.2303, 0.931, 0.5819], ["H", "2i", 0.2389, 0.4738, 0.4859], ["H", "2i", 0.2602, 0.1544, 0.927], ["H", "2i", 0.2641, 0.3098, 0.6132], ["H", "2i", 0.3416, 0.7939, 0.8637], ["H", "2i", 0.3947, 0.7755, 0.1742], ["H", "2i", 0.3977, 0.5037, 0.8978], ["H", "2i", 0.4144, 0.1349, 0.5395], ["H", "2i", 0.4402, 0.6196, 0.9878], ["Zn", "2i", 0.212, 0.2111, 0.2892], ["C", "2i", 0.0086, 0.7955, 0.3055], ["C", "2i", 0.1164, 0.9205, 0.2854], ["C", "2i", 0.1371, 0.5362, 0.4993], ["C", "2i", 0.1675, 0.0006, 0.6097], ["C", "2i", 0.1911, 0.2264, 0.6283], ["C", "2i", 0.2655, 0.966, 0.9051], ["C", "2i", 0.2807, 0.1228, 0.5847], ["C", "2i", 0.3322, 0.9537, 0.2158], ["C", "2i", 0.3438, 0.0954, 0.8941], ["C", "2i", 0.3939, 0.8814, 0.8556], ["C", "2i", 0.4517, 0.8629, 0.1665], ["C", "2i", 0.4952, 0.453, 0.042], ["P", "2i", 0.1894, 0.3937, 0.0879], ["P", "2i", 0.2409, 0.635, 0.6219], ["O", "2i", 0.0261, 0.33, 0.9846], ["O", "2i", 0.0693, 0.7231, 0.6451], ["O", "2i", 0.0929, 0.5057, 0.1397], ["O", "2i", 0.1924, 0.2858, 0.1537], ["O", "2i", 0.2285, 0.5382, 0.7081], ["O", "2i", 0.4891, 0.2992, 0.3891]]}}, "measured": ["Measured at an unlisted temperature: a = 5.534 Å, b = 10.689 Å, c = 12.635 Å, α = 95.97°, β = 90.24° and γ = 103.33° (Demadis et al., RSC Adv., 2017; COD 7227926). The relaxed volume is 4.2% smaller. In the measured cell, the relaxed fractional coordinates put every atom but H within 0.13 Å of its measured place, and every H within 0.29 Å. A measured place of H is often rough, above all where it was found with X-rays, which hardly see H and put it too near the atom that it is bonded to."], "notes_on_the_results": {"notes": ["DFT reaches this structure both by itself and after a learned potential has taken the relaxation's first steps. No distortion of lower symmetry was looked for, except any that an order of spins or orbitals brings, so the crystal may be unstable against one.", "Through its 2 N and 3 O, Zn shares corners with 3 P. Through its 3 O, P1 shares a corner with 1 Zn. Through its 3 O, P2 shares corners with 2 Zn. That count leaves out C.", "The strongest bonds, judged by their lengths, form layers, and the shortest contact between those is H–H at 2.30 Å. Between atoms other than H it is C–O at 3.15 Å.", "No moments survive from a start with parallel spins.", "The band gap is indirect, from the zone-boundary point k = (0.5, 0, −0.5) to Γ. The least direct gap lies at the zone-boundary point k = (0.5, 0, −0.5). Here k is in the reciprocal axes of the conventional cell."]}, "run_times": {"relaxation_and_ground_state": ["The learned potential PET-MAD, first guess at the structure, which DFT may not use (74 atoms): 67 s on 4 vCPUs (AMD EPYC).", "r²SCAN+rVV10 single point, 2 runs (74 atoms, 16 k-points, spin-polarised): 25 s each on 16 vCPUs (AMD EPYC).", "r²SCAN+rVV10 relaxation, 3 runs (74 atoms): from 25 s (12 k-points, 10 steps) to 50 s (16 k-points, 12 steps) on 16 vCPUs (AMD EPYC), summing to 1.8 min.", "r²SCAN+rVV10 single point with band energies, 2 runs (74 atoms, 16 k-points): 17 s (bands at 14 k-points) and 41 s (bands at 81 k-points) on 16 vCPUs (AMD EPYC).", "Together these used 63 vCPU-minutes."]}}